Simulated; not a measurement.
{"formula": "C6H16Cl2GeN8", "space_group": "C2/c", "property": "effective masses", "method": {"name": "r²SCAN+rVV10 without spin–orbit coupling or phonons, as the bare bands' conductivity masses, averaged over each edge's carriers at 300 K", "program": "The DFT code and BoltzTraP2 26.3.1"}, "notes": ["A carrier's mass is the harmonic mean over directions.", "The distance to the next band is the least at one k-point, among the states within 0.1 eV of the edge.", "A density-of-states mass gives the effective density of states at 300 K, and can lie under the conductivity mass where a band isn't parabolic.", "Values are capped at 50 mₑ. A heavier mass is only rough, and the interpolation's noise can make it far too light.", "Coordinates of k are in the reciprocal axes of the conventional cell.", "The remaining notes are on the crystal's structure and ground state.", "r²SCAN makes azides too stable beside N₂. So an azide can seem stable though the real one would release energy by giving off N₂.", "In a crystal of molecules, the gap in r²SCAN+rVV10 was typically 35 to 45% narrower than by G₀W₀ in our tests."], "values": {"electron_mass_mₑ": 5.5, "electron_masses_by_direction_mₑ": {"along b": 2.9, "along a": 6.4, "normal to the ab plane": 26}, "electron_density_of_states_mass_mₑ": 5.1, "effective_density_of_conduction_states_at_300_K_per_cm3": 2.9e+20, "conduction_bottom_at": "zone-boundary point k = (0, 1, 0)", "distance_to_the_next_conduction_band_eV": 0.0, "hole_mass_mₑ": 25, "hole_masses_by_direction_mₑ": {"at 6° from a": 15, "at 6° from the normal to the ab plane": 24, "along b": "over 50"}, "hole_density_of_states_mass_mₑ": 16, "effective_density_of_valence_states_at_300_K_per_cm3": 1.5e+21, "valence_top_at": "zone-boundary point k = (0.5, 0.5, 0)", "distance_to_the_next_valence_band_eV": 0.0}, "structure": {"cell": {"a": 8.318, "b": 13.149, "c": 12.175, "beta": 108.37}, "sites": [["Ge", "4e", 0, 0.148, 0.25], ["C", "8f", 0.0616, 0.0662, 0.8105], ["C", "8f", 0.1896, 0.4851, 0.7195], ["C", "8f", 0.2492, 0.0413, 0.4567], ["N", "8f", 0.0791, 0.1402, 0.1143], ["N", "8f", 0.0862, 0.2199, 0.0668], ["N", "8f", 0.0956, 0.293, 0.0189], ["N", "8f", 0.1694, 0.0267, 0.33], ["H", "8f", -0.005, 0.0658, 0.8747], ["H", "8f", 0.1064, 0.454, 0.1728], ["H", "8f", 0.1212, 0.4133, 0.7086], ["H", "8f", 0.1421, 0.1337, 0.8251], ["H", "8f", 0.1509, 0.0507, 0.4968], ["H", "8f", 0.1757, 0.4737, 0.0088], ["H", "8f", 0.171, 0.3914, 0.5283], ["H", "8f", 0.2376, 0.504, 0.8106], ["Cl", "8f", 0.2039, 0.2667, 0.3326]], "relaxed_in": "r²SCAN+rVV10", "starting_structure": "a measured one from the Crystallography Open Database"}, "ground_state": {"method": "r²SCAN+rVV10", "program": "dft", "energy_above_hull_meV_per_atom": 288, "magnetic_order": "none"}, "notes_on_the_results": {"notes": ["Holes, whose edge lies at the zone-boundary point k = (0.5, 0.5, 0): 15.1 mₑ at 6° from a, 24.3 at 6° from the normal to the ab plane and 82 along b, with a harmonic mean of 25.0. Their density-of-states mass, with all bands and valleys, is 15.6 mₑ. At the edge's own wavevector, the next band lies 0.04 eV lower. Among the states within 0.1 eV of the edge, that vertical distance falls to zero."], "on_the_method": {"known_error": "We have no test on crystals of molecules or on bands as narrow as its electrons' and holes', whose masses depend strongly on the functional, and whose real carriers often hop as small polarons."}}, "run_times": {"this_property": ["r²SCAN+rVV10 single point with band energies, 5 runs (66 atoms, 18 k-points): from 12 s (bands at 1 k-point) to 2.0 min (bands at 320 k-points) on 16 vCPUs (Intel Xeon), summing to 4.7 min.", "BoltzTraP2, band interpolation and Boltzmann transport (66 atoms, 8 bands, 145 irreducible k-points): 3 s on 4 vCPUs (Intel Xeon).", "Together these used 75 vCPU-minutes."]}}